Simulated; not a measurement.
{"formula": "Ti3Nb3Au", "space_group": "P-1", "property": "relaxed structure and formation energy", "method": {"name": "r²SCAN", "program": "our DFT code", "known_error": "On alloys and other crystals with few anions or none in our tests, it missed measured formation enthalpies by 0.05 eV per atom and volumes by 1.5% on average. Its competing phases and elements may have used any of our builds. Put on one zero, their energies agreed within 0.13 meV per atom in nine of ten, but about one magnetic run in fifty ended in another state."}, "notes": ["A learned potential took the relaxation's first steps, and DFT finished it. No distortion of lower symmetry was looked for, except any that an order of spins or orbitals brings, so the crystal may be unstable against one.", "The values with spin–orbit coupling rest on a further run, with no atom moved and the spins started along c. All the others leave it out. In our tests on six compounds, our DFT code and VASP differed by 0.01 eV per atom on average in the coupling's effect on the formation energy.", "The hull is built from a list of measured and predicted phases of these elements, in the same method. Most of those were relaxed by a learned potential and then loosely by DFT, which in a few left the potential's cell as it was.", "In our tests the cohesive energies of 22 transition metals missed by 0.4 eV per atom on average, and a compound carries its elements' errors in proportion.", "The states at the Fermi level are averaged over about 0.1 eV.", "A label such as Ti1 counts that element's sites, in the structure's order.", "The formation energy is relative to ω-Ti (lower in r²SCAN than its usual form), bcc Nb and fcc Au.", "Our list of phases has no other structure of this formula, so none was compared."], "caution": "Some of these results are doubtful; see the notes after them.", "values": {"formation_energy_eV_per_atom": -0.117, "energy_above_hull_meV_per_atom": 104, "cohesive_energy_eV_per_atom": 5.37, "band_gap_eV": 0.0, "states_at_fermi_level_per_eV_per_atom": 1.03, "unenhanced_sommerfeld_coefficient_mJ_per_K2_per_mol_of_atoms": 2.43, "density_g_per_cm3": 8.51, "volume_Å3_per_atom": 17.26, "magnetic_order": "ferromagnetic", "kind_of_order_is_decided_in_this_method": false, "net_moment_μB_per_formula_unit": 0.62, "formation_energy_with_spin_orbit_eV_per_atom": -0.133, "band_gap_with_spin_orbit_eV": 0.0, "states_at_fermi_level_with_spin_orbit_per_eV_per_atom": 1.03, "dimensions_of_bonding": 3, "is_polar": false, "nearest_neighbours_Å": {"Ti–Nb": 2.7, "Ti–Ti": 2.71, "Nb–Nb": 2.73, "Ti–Au": 2.73}, "neighbours": {"Ti1": "3 Au (1 at 2.78, 1 at 2.81 and 1 at 3.33 Å), 6 Nb (4 at 2.78 to 2.84 and 2 at 3.30 to 3.31 Å) and 5 Ti at 2.86 to 3.26 Å", "Ti2": "6 Ti at 2.71 to 3.21 Å, 6 Nb at 2.75 to 3.33 Å and 2 Au at 2.80 and 3.24 Å", "Ti3": "7 Nb at 2.70 to 3.33 Å, 2 Au at 2.73 and 2.84 Å and 5 Ti (1 at 2.82 and 4 at 3.16 to 3.36 Å)", "Nb1": "7 Ti at 2.70 to 3.17 Å, 5 Nb (2 at 2.73 to 2.87 and 3 at 3.22 to 3.27 Å) and 2 Au at 3.22 and 3.27 Å", "Nb2": "6 Nb at 2.73 to 3.21 Å, 6 Ti (2 at 2.84 and 4 at 3.19 to 3.33 Å) and 2 Au at 2.89 and 3.30 Å", "Nb3": "6 Nb (3 at 2.76 to 2.83 and 3 at 3.22 to 3.24 Å), 6 Ti (4 at 2.79 to 2.85 and 2 at 3.30 to 3.33 Å) and 1 Au at 2.87 Å", "Au": "7 Ti (5 at 2.73 to 2.84 and 2 at 3.24 to 3.33 Å), 6 Nb at 2.87 to 3.37 Å and 1 Au at 3.06 Å"}, "lowest_mixture_of_other_formulas": [{"formula": "Ti3Au", "space_group": "Pm-3n", "share_of_atoms": 0.571, "formation_energy_eV_per_atom": -0.387, "structure_is_from": "the Materials Project"}, {"formula": "Nb", "share_of_atoms": 0.429}], "energy_above_that_mixture_meV_per_atom": 104}, "structure": {"cell": {"a": 5.594, "b": 7.075, "c": 7.122, "alpha": 117.54, "beta": 97.12, "gamma": 98.12}, "sites": [["Ti", "2i", 0.0468, 0.4329, 0.2814], ["Ti", "2i", 0.2418, 0.0034, 0.9956], ["Ti", "2i", 0.3884, 0.7208, 0.1427], ["Nb", "2i", 0.0929, 0.2779, 0.8535], ["Nb", "2i", 0.1747, 0.1392, 0.424], ["Nb", "2i", 0.3188, 0.8617, 0.5738], ["Au", "2i", 0.4598, 0.5765, 0.7304]], "relaxed_in": "r²SCAN", "before_relaxation": {"source": "a calculated one from the Alexandria database", "space_group": "P-1", "cell": {"a": 5.645, "b": 7.092, "c": 7.115, "alpha": 117.35, "beta": 97.1, "gamma": 98.5}, "sites": [["Ti", "2i", 0.0444, 0.4341, 0.2822], ["Ti", "2i", 0.2413, 0.0021, 0.9939], ["Ti", "2i", 0.3883, 0.7232, 0.1449], ["Nb", "2i", 0.0947, 0.2791, 0.8553], ["Nb", "2i", 0.1739, 0.1397, 0.4225], ["Nb", "2i", 0.3197, 0.8633, 0.5751], ["Au", "2i", 0.462, 0.577, 0.7311]]}}, "notes_on_the_results": {"notes": ["The magnetic order is undecided, since the lowest states are too close to rank with confidence. DFT often gives a metal weak moments that the real one lacks, so this one's may not be real."]}, "run_times": {"relaxation_and_ground_state": ["The learned potential PET-MAD, first guess at the structure, which DFT may not use (14 atoms): 9 s on 4 vCPUs (AMD EPYC).", "Our DFT code, r²SCAN single point, 27 runs: from 13 s (14 atoms, 48 k-points, spin-polarised) to 4.9 min (28 atoms, 240 k-points, spin-polarised) on 16 vCPUs (Intel Xeon), summing to 49 min.", "Our DFT code, r²SCAN relaxation, 3 runs (spin-polarised): from 2.1 min (14 atoms, 180 k-points, 8 steps) to 5.0 min (28 atoms, 90 k-points, 6 steps) on 16 vCPUs (Intel Xeon), summing to 9.5 min.", "Our DFT code, r²SCAN single point, 3 runs (spin-polarised, light settings): from 4.4 min (28 atoms, 84 k-points) to 6.8 min (28 atoms, 100 k-points) on 16 vCPUs (Intel Xeon), summing to 17 min.", "Our DFT code, r²SCAN single point with band energies (14 atoms, 480 k-points, bands at 466 k-points, spin-polarised): 2.9 min on 16 vCPUs (Intel Xeon).", "Our DFT code, r²SCAN single point with density of states (14 atoms, 96 k-points, 768-point k-mesh for the density of states, spin-polarised): 59 s on 16 vCPUs (Intel Xeon).", "Our DFT code, r²SCAN+SOC single point with density of states (14 atoms, 96 k-points, 768-point k-mesh for the density of states): 4.3 min on 16 vCPUs (Intel Xeon).", "Together these used 22 vCPU-hours."]}}